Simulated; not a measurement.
{"formula": "VMoO5", "space_group": "P4/n", "property": "relaxed structure and ground state", "method": {"name": "LAK", "program": "VASP 6.6.1", "in_general": "The crystal is relaxed with density functional theory in VASP, a plane-wave PAW code, using LAK, a meta-GGA functional, with spin. DFT starts from a learned potential's guess (PET-MAD or PET-OMat) where that lies near the starting structure, and from the starting structure too where the guess goes far. A few collinear magnetic orders are tried wherever a moment survives, and the relaxation keeps the starting symmetry unless such an order lowers it. All this is at 0 K, for perfectly ordered crystals, without zero-point energy, spin–orbit coupling, a Hubbard U or long-range dispersion forces. VASP gives the energies, forces and stresses, and our own optimiser moves the atoms and the cell, with the stress corrected for the finite cutoff."}, "structure": {"origin_choice": 2, "cell": {"a": 6.619, "c": 4.315}, "sites": [["V", "2c", 0.25, 0.25, 0.3424], ["Mo", "2a", 0.25, 0.75, 0], ["O", "2c", 0.25, 0.25, 0.7134], ["O", "8g", 0.0361, 0.7064, 0.7634]], "relaxed_in": "LAK", "starting_structure": "a measured one from the Crystallography Open Database", "before_relaxation": {"space_group": "P4/n", "origin_choice": 2, "cell": {"a": 6.608, "c": 4.265}, "sites": [["V", "2c", 0.25, 0.25, 0.3395], ["Mo", "2a", 0.25, 0.75, 0], ["O", "2c", 0.25, 0.25, 0.7327], ["O", "8g", 0.0377, 0.7034, 0.7597]]}}, "values": {"volume_Å3_per_atom": 13.51, "density_g_per_cm3": 3.99, "formation_energy_eV_per_atom": -2.423, "band_gap_eV": 1.57, "least_direct_gap_eV": 1.57, "magnetic_order": "antiferromagnetic", "net_spin_moment_μB_per_formula_unit": 0.0, "largest_atomic_spin_moment_μB": 0.66}, "measured": ["Measured at an unlisted temperature: a = 6.608 Å and c = 4.265 Å (Acta Chemica Scandinavica 20, 722, 1966; COD 1535988). The relaxed volume is 1.5% larger. In the measured cell, the relaxed fractional coordinates put every atom within 0.09 Å of its measured place."], "notes_on_the_results": {"notes": ["Relaxed VMoO₅: space group P4/n, 14 atoms in the primitive cell, 13.51 Å³ per atom, 3.99 g/cm³", "Neighbours: V has 5 O (1 at 1.60 and 4 at 1.97 Å) [VO₅ square pyramid]. Mo has 4 O at 1.77 Å [MoO₄ tetrahedron]. O1 has 1 V at 1.60 Å. O2 has 1 Mo at 1.77 Å and 1 V at 1.97 Å (Mo–O–V 152°). The shortest V–Mo distance is 3.62 Å.", "The strongest bonds, judged by their lengths, form layers, and the shortest contact between those is V–O at 2.71 Å.", "DFT ends in this structure both from the starting structure and from a learned potential's guess.", "Formation energy: −2.423 eV per atom, from bcc V (space group Im-3m, antiferromagnetic in LAK, unlike the real metal), bcc Mo (space group Im-3m) and O₂ molecules.", "Magnetism: antiferromagnetic, with no net moment. Spins are opposed in all of the V–V pairs at 4.32 Å and in none at 4.87 Å. The spins form (001) layers 1.4 to 3.0 Å apart, two up and two down. The moments within atomic spheres, whose radii are about 0.4 of each atom's shortest bond and so grow with it, are V ±0.66, O1 ±0.11 μB.", "This is the lowest state found from nine collinear starts. On the structure relaxed from parallel spins, rougher runs with fewer k-points give the states these energies in meV per V, by the share of V–V pairs that are opposed: this order (all at 4.31 Å, none at 4.86 Å and none at 6.61 Å), −23; none at 4.31 Å, all at 4.86 Å and none at 6.61 Å, −16.0; none at 4.31 Å, half at 4.86 Å and all at 6.61 Å, −12.0; all at 4.31 Å, half at 4.86 Å and half at 6.61 Å, −6.6; parallel, 0. With each relaxed and with the full k-points, this state lies 18.2 meV per V below parallel spins. The list leaves out further states, from −6.6 up.", "Band gap (LAK): 1.57 eV, direct. That is in the zone of the magnetic cell, which is twice as large as the crystal's primitive cell and folds its bands."]}, "run_times": {"this_calculation": ["VASP, LAK single point, 11 runs (light settings): from 1.9 min (14 atoms, 24 k-points) to 28 min (28 atoms, 12 k-points, spin-polarised) on 4 vCPUs (AMD EPYC), summing to 1.8 h.", "VASP, LAK single point, 3 runs (28 atoms, spin-polarised): from 5.5 min (16 k-points, light settings) to 25 min (64 k-points) on 16 vCPUs, summing to 36 min.", "The learned potential PET-OMat, finite-difference Hessian to precondition DFT's relaxation, 6 runs: from 9 s (14 atoms) to 11 s (28 atoms) on 4 vCPUs (AMD EPYC), summing to 61 s.", "VASP, LAK relaxation, 7 runs (spin-polarised): from 7.5 min (14 atoms, 24 k-points, 8 steps) to 60 min (28 atoms, 64 k-points, 3 steps) on 16 vCPUs, summing to 2.8 h.", "VASP, LAK single point with band energies (28 atoms, 64 k-points, bands at 61 k-points, spin-polarised): 38 min on 16 vCPUs (Intel Xeon).", "Together these used 72 vCPU-hours."]}}